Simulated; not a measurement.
{"formula": "CaF2", "space_group": "Fm-3m", "property": "a dopant's or impurity's charge states, levels and formation energy", "of": {"defect": "V on Ca's site"}, "series": ["Guests on Ca's site in CaF2 (Fm-3m)", "V on Ca's site in different crystals"], "results": {"r²SCAN": {"method": {"name": "r²SCAN supercell at one k-point, searched from several starting structures in PBEsol, with more supplied afterwards, corrected for its size, and set against HSE06's band edges, with the energies of the states that are stable or nearly so from a larger supercell of 117 atoms", "program": "VASP 6.6.1 for the supercells and the alignment of the band edges, and our DFT code for the host's permittivities, gap in HSE06 and competing phases, with our own scripts for the search, the relaxations and the size correction", "known_error": "As it's run here, against 45 measured levels of 3d metals on a site (19 in Si or Ge), this method was 0.21 eV off on average, or 17% of the gap (101% at worst), and mostly too high, where guessing mid-gap is 24% off. Any that it didn't find in the gap (8) count as at its edge. That missed our pass mark, since it often mistook the change from one guest to another. As it's run here, 30 levels of 3d metals were 0.19 eV from measured ones on average, or 22% of their mean depth, and mostly too high. Any that it didn't find in the gap (1) count as at its edge. The tests of the method as it's run here weren't blind: the calculation, and our rules for which values count, were refined after results on those cases had been seen, though nothing was fitted to them. With earlier builds and no larger supercell, a blind test passed our mark on 28 levels of Ti to Cu, nearly all in tetrahedral semiconductors, whose depths were 0.18 eV from measured ones on average (21% of the mean depth), though both in gaps of over 3.5 eV were 0.8 eV too high. Formation energies were checked only for 8 interstitial 3d metals in Si, and were 0.43 eV (16%) from measured ones on average, and mostly too low.", "formation_energies": "They are VASP's, all lowered by 0.07 eV, which is our DFT code's difference from it on single points at a charge of +1, each with its own elements. That is because VASP's PAW files here are lighter. At a charge of +3 the shifted energy still lies about 0.31 eV above our DFT code's."}, "values": {"host_band_gap_in_HSE06_eV": 9.44, "stable_charges": [3, 2, 1, 0, -1, -2, -3], "transition_levels": [{"charges": "+3/+2", "above_valence_band_eV": 1.42, "below_conduction_band_eV": 8.02}, {"charges": "+2/+1", "above_valence_band_eV": 2.23, "below_conduction_band_eV": 7.22}, {"charges": "+1/0", "above_valence_band_eV": 5.63, "below_conduction_band_eV": 3.81}, {"charges": "0/-1", "above_valence_band_eV": 8.64, "below_conduction_band_eV": 0.81}, {"charges": "-1/-2", "above_valence_band_eV": 9.36, "below_conduction_band_eV": 0.09}, {"charges": "-2/-3", "above_valence_band_eV": 9.43, "below_conduction_band_eV": 0.01}], "formation_energy_with_fermi_level_at_valence_band_top_eV": {"+3": -8.5, "+2": -7.08, "+1": -4.85, "0": 0.78, "-1": 9.42, "-2": 18.78, "-3": 28.21, "-4": 38.06}, "formation_energy_with_fermi_level_in_mid_gap_eV": -0.13, "growth_for_these_energies": {"favours_the_defect": "most", "chemical_potentials_from_elements_at_0_K_eV": {"V": 0.0, "Ca": -3.54}, "in_equilibrium_with": ["solid VF₂ from the Materials Project"]}, "unpaired_electrons": {"+3": 0, "+2": 1, "+1": 2, "0": 3, "-1": 4, "-2": null, "-3": 4}, "capture_of_a_carrier": {"charge_before": 0, "captures": "hole", "zero_phonon_line_eV": 5.63, "relaxation_energy_eV": 2.07, "mean_phonon_energy_meV": 42, "huang_rhys_factor": 48.8, "classical_barrier_to_nonradiative_capture_eV": 1.53, "emission_peak_if_radiative_eV": 3.56, "emission_width_at_300_K_eV": 0.85}}, "bader_charges": {"method": "Bader's partition of r²SCAN's density in our DFT code, on VASP's structures and spins, in units of e. They are usually much smaller than formal charges.", "by_the_cell's_charge": {"+3": {"guest": 2.63, "atom_that_it_replaces": 1.69, "nearest_neighbours": [{"element": "F", "count": 8, "mean_charge": -0.66, "in_the_perfect_crystal": -0.85}]}, "+2": {"guest": 2.44, "atom_that_it_replaces": 1.69, "nearest_neighbours": [{"element": "F", "count": 8, "mean_charge": -0.74, "in_the_perfect_crystal": -0.85}]}, "+1": {"guest": 2.14, "atom_that_it_replaces": 1.69, "nearest_neighbours": [{"element": "F", "count": 8, "mean_charge": -0.8, "in_the_perfect_crystal": -0.85}]}, "0": {"guest": 1.64, "atom_that_it_replaces": 1.69, "nearest_neighbours": [{"element": "F", "count": 8, "mean_charge": -0.84, "in_the_perfect_crystal": -0.85}]}, "−1": {"guest": 0.99, "atom_that_it_replaces": 1.69, "nearest_neighbours": [{"element": "F", "count": 4, "mean_charge": -0.85, "in_the_perfect_crystal": -0.85}]}, "−2": {"guest": 0.36, "atom_that_it_replaces": 1.69, "nearest_neighbours": [{"element": "F", "count": 3, "mean_charge": -0.86, "in_the_perfect_crystal": -0.85}]}, "−3": {"guest": -0.13, "atom_that_it_replaces": 1.69, "nearest_neighbours": [{"element": "F", "count": 3, "mean_charge": -0.87, "in_the_perfect_crystal": -0.85}]}}}, "second_code": {"method": "Our DFT code repeated the stable states in r²SCAN as single points on VASP's structures and spins, with its own PAW files and its own energies of the elements. It then searched each for a lower electronic state, with the spin free and the atoms held. The structures, the band edges, any change in a larger supercell and any hydrogen-like estimate are taken from the first calculation, so those aren't checked.", "levels_above_valence_band": {"(+3/+2)": {"VASP_eV": 1.42, "dft_eV": 1.55, "difference_as_percent_of_the_gap": 1.4}, "(+2/+1)": {"VASP_eV": 2.23, "dft_eV": 2.41, "difference_as_percent_of_the_gap": 1.9}, "(+1/0)": {"VASP_eV": 5.63, "dft_eV": 5.66, "difference_as_percent_of_the_gap": 0.3}, "(0/−1)": {"VASP_eV": 8.64, "dft_eV": 8.59, "difference_as_percent_of_the_gap": -0.5}, "(−1/−2)": {"VASP_eV": 9.36, "dft_eV": 9.36, "difference_as_percent_of_the_gap": 0.1}, "(−2/−3)": {"VASP_eV": 9.43, "dft_eV": 9.41, "difference_as_percent_of_the_gap": -0.3}}, "formation_energy_from_the_elements_in_mid_gap": {"VASP_eV": 3.48, "dft_eV": 3.41, "difference_as_percent": -1.9}, "search_by_charge": {"+3": "It found no state more than 0.05 eV lower.", "+2": "It found no state more than 0.05 eV lower.", "+1": "It found no state more than 0.05 eV lower.", "0": "It found no state more than 0.05 eV lower.", "−1": "It found no state more than 0.05 eV lower.", "−2": "It found no state more than 0.05 eV lower.", "−3": "It found no state more than 0.05 eV lower."}}, "g0w0": {"method": "Our DFT code ran G₀W₀ from r²SCAN, without spin–orbit coupling, on the host's own cell, with a k-mesh of 4×4×4, and on the defect's closed shells, with the supercell's 60 sites and one k-point. A closed shell's quasiparticle gives the level with the atoms held, and our own code corrects that for the cell's size, taking its charge as a point. VASP's energy of the relaxation that follows is added where an electron leaves, and subtracted where one arrives. A level that takes several electrons at once is the mean of its steps. These levels weren't converged in the cell's size or checked against measurements, and a d or f level can depend strongly on the functional from which G₀W₀ starts.", "host's_gap_eV": 11.57, "levels": {"(+3/+2)": {"r²SCAN's_level_as_percent_of_HSE06's_gap": 15, "G₀W₀'s_level_above_its_valence_band_eV": 2.26, "as_percent_of_its_gap": 20, "steps": [{"from_charge": 3, "to_charge": 2, "G₀W₀'s_level_with_the_atoms_held_eV": 3.81, "r²SCAN's_relaxation_energy_eV": 1.38, "change_in_a_larger_supercell_eV": -0.17}]}}}}, "HSE06": {"method": {"name": "HSE06 supercell at one k-point, with the atoms relaxed from where r²SCAN left them after a search in PBEsol, and also from where the other hybrid did, and from the structures that were supplied afterwards, and corrected for its size, with r²SCAN's changes of energy in a larger supercell of 117 atoms", "program": "Our DFT code, after the semilocal runs in VASP 6.6.1, with our own scripts for the search, the relaxations and the size correction", "known_error": "As it's run here, against 45 measured levels of 3d metals on a site (19 in Si or Ge), this method was 0.18 eV off on average, or 16% of the gap (101% at worst), where guessing mid-gap is 24% off. Any that it didn't find in the gap (7) count as at its edge. That missed our pass mark, since it often mistook the change from one guest to another. As it's run here, 30 levels of 3d metals were 0.18 eV from measured ones on average, or 21% of their mean depth. Any that it didn't find in the gap (5) count as at its edge. The tests of the method as it's run here weren't blind: the calculation, and our rules for which values count, were refined after results on those cases had been seen, though nothing was fitted to them."}, "values": {"host_band_gap_eV": 9.44, "stable_charges": [3, 2, 1, 0, -1], "transition_levels": [{"charges": "+3/+2", "above_valence_band_eV": 1.17, "below_conduction_band_eV": 8.27}, {"charges": "+2/+1", "above_valence_band_eV": 2.18, "below_conduction_band_eV": 7.26}, {"charges": "+1/0", "above_valence_band_eV": 5.52, "below_conduction_band_eV": 3.92}, {"charges": "0/-1", "above_valence_band_eV": 8.71, "below_conduction_band_eV": 0.74}], "capture_of_a_carrier": {"charge_before": 0, "captures": "hole", "zero_phonon_line_eV": 5.52, "relaxation_energy_eV": 2.11, "mean_phonon_energy_meV": 45, "huang_rhys_factor": 47.2, "classical_barrier_to_nonradiative_capture_eV": 1.38, "emission_peak_if_radiative_eV": 3.41, "emission_width_at_300_K_eV": 0.87}}}, "DD-RSH-CAM": {"method": {"name": "DD-RSH-CAM supercell at one k-point, with the atoms relaxed from where r²SCAN left them after a search in PBEsol, and from the structures that were supplied afterwards, and corrected for its size, with r²SCAN's changes of energy in a larger supercell of 117 atoms", "program": "Our DFT code, after the semilocal runs in VASP 6.6.1, with our own scripts for the search, the relaxations and the size correction", "known_error": "As it's run here, against 42 measured levels of 3d metals on a site (19 in Si or Ge), this method was 0.23 eV off on average, or 19% of the gap (89% at worst), where guessing mid-gap is 24% off. Any that it didn't find in the gap (7) count as at its edge. That missed our pass mark, since it often mistook the change from one guest to another. It gave no value for 3 more. As it's run here, 27 levels of 3d metals were 0.44 eV from measured ones on average, or 51% of their mean depth. We count that as a miss. Any that it didn't find in the gap (7) count as at its edge. It gave no value for 3 more, which may be the harder ones. The tests of the method as it's run here weren't blind: the calculation, and our rules for which values count, were refined after results on those cases had been seen, though nothing was fitted to them."}, "values": {"host_band_gap_eV": 13.34, "stable_charges": [3, 2, 1, 0, -1, -3, -4], "transition_levels": [{"charges": "+3/+2", "above_valence_band_eV": 2.53, "below_conduction_band_eV": 10.82}, {"charges": "+2/+1", "above_valence_band_eV": 4.02, "below_conduction_band_eV": 9.32}, {"charges": "+1/0", "above_valence_band_eV": 8.09, "below_conduction_band_eV": 5.26}, {"charges": "0/-1", "above_valence_band_eV": 11.91, "below_conduction_band_eV": 1.44}, {"charges": "-1/-3", "above_valence_band_eV": 12.56, "below_conduction_band_eV": 0.78}, {"charges": "-3/-4", "above_valence_band_eV": 12.94, "below_conduction_band_eV": 0.4}], "capture_of_a_carrier": {"charge_before": 0, "captures": "hole", "zero_phonon_line_eV": 8.09, "relaxation_energy_eV": 2.37, "mean_phonon_energy_meV": 47, "huang_rhys_factor": 50.8, "classical_barrier_to_nonradiative_capture_eV": 3.43, "emission_peak_if_radiative_eV": 5.71, "emission_width_at_300_K_eV": 0.93}}}}, "agreement": "The functionals r²SCAN, HSE06 and DD-RSH-CAM agree that this defect can turn positive (a donor level) or negative (an acceptor level), but not on its charges: in r²SCAN it is stable at a charge of +3, +2, +1, 0, −1, −2 and −3; in HSE06 at +3, +2, +1, 0 and −1; in DD-RSH-CAM at +3, +2, +1, 0, −1, −3 and −4. A level counts here however deep it is, and needn't dope the crystal. Of the levels that can be compared, (+3/+2) differs most: r²SCAN, HSE06 and DD-RSH-CAM put it 15%, 12% and 19% of the way up their gaps, and differ by 7% of the gap. These results aren't independent: they share the structures that were supplied, the hybrids otherwise start from r²SCAN's structures and spins, or from each other's, and try no other charge, and r²SCAN takes HSE06's band edges.", "formation_energy_from_the_elements_in_mid_gap": {"about": "The guest comes from its element at 0 K, and any atom that it replaces returns to its own, so no compound limits their chemical potentials. The Fermi level is in the middle of HSE06's gap, and each method has its own lowest charge there. The elements have r²SCAN's structures and magnetic orders in each method, but for weak moments and moves worth under 0.05 eV, and any change that r²SCAN found in a larger supercell is added in each, unless the notes on HSE06 say otherwise. Unless it's noted otherwise, the r²SCAN and rev-vdW-DF2 values are VASP's, shifted by our DFT code's difference from it on single points in r²SCAN. The HSE06 value comes from the same code and supercells as its levels, with no dispersion forces. The rev-vdW-DF2 value comes from single points in VASP on r²SCAN's structures and spins, at each charge within 0.5 eV of the lowest in r²SCAN. HSE06's and rev-vdW-DF2's formation energies haven't been checked against measurements. HSE06's value rests on elemental V, and a hybrid is poorly suited to a metal with partly filled d bands.", "r²SCAN": {"program": "VASP, shifted towards our DFT code", "charge": 1, "energy_eV": 3.41}, "HSE06": {"program": "our DFT code", "charge": 1, "energy_eV": 2.44, "by_charge_with_fermi_level_at_valence_band_top_eV": {"+3": -5.63, "+2": -4.46, "+1": -2.28, "0": 3.25, "−1": 11.95}}, "rev-vdW-DF2": {"program": "VASP, shifted towards our DFT code", "charge": 1, "energy_eV": 4.27}, "agreement": {"on_the_sign": "they agree", "spread_eV": 1.83, "spread_as_percent_of_the_mean_size": 54}}, "explaining_quantities": {"about": "These are for the first supercell, and the charges that came out stable, except those whose energy is only an estimate. Each functional relaxes from the last one's structure, and stops once it's predicted to gain under 8 meV more (16 in r²SCAN, after its first step), so distances may be a few hundredths of an Å off its own minimum, or still the last one's. One k-point can split bonds that should be equal, by as much as 6% for a soft centre in a narrow gap, and so a splitting of that size doesn't show a real distortion. A guest's move off its site may be false too. Orbitals are Kohn–Sham ones at the supercell's one k-point, which misses the band edges, and count from that functional's own valence-band top with no correction for the cell's charge, so they aren't transition levels. The nearest atoms needn't all be bonded.", "host_band_edges_on_r²SCAN's_structure_with_the_mean_potentials_aligned": {"r²SCAN": {"valence_band_top_eV": 0.0, "conduction_band_bottom_eV": 8.04}, "HSE06": {"valence_band_top_eV": -1.04, "conduction_band_bottom_eV": 8.41}}, "host_static_permittivity_in_r²SCAN_principal_values": [7.2, 7.2, 7.2], "r²SCAN": {"moments_and_shares": "within VASP's atomic spheres", "nearest_atoms_of_the_replaced_atom_Å": {"F": [2.35, 2.35, 2.35, 2.35, 2.35, 2.35, 2.35, 2.35]}, "by_charge": {"+3": {"nearest_atoms_Å": {"F": [1.84, 1.85, 1.85, 1.85, 2.01, 2.01, 2.01, 2.01]}, "guest_off_its_site_Å": 0.01, "largest_move_of_a_host_atom_Å": 0.77, "the_cell's_moment_μB": 0, "highest_filled_orbital": {"eV": -0.26, "percent_on_the_guest": 0}, "lowest_empty_orbital": {"eV": 1.77, "percent_on_the_guest": 84}}, "+2": {"nearest_atoms_Å": {"F": [1.97, 1.97, 1.98, 1.98, 2.01, 2.01, 2.01, 2.01]}, "guest_off_its_site_Å": 0.01, "largest_move_of_a_host_atom_Å": 0.67, "the_cell's_moment_μB": 1, "moment_on_the_guest_μB": 1.01, "highest_filled_orbital": {"eV": 1.75, "percent_on_the_guest": 85}, "lowest_empty_orbital": {"eV": 3.03, "percent_on_the_guest": 83}}, "+1": {"no_atom_moved_in_this_functional": true, "nearest_atoms_Å": {"F": [2.12, 2.12, 2.12, 2.12, 2.13, 2.13, 2.13, 2.14]}, "guest_off_its_site_Å": 0.0, "largest_move_of_a_host_atom_Å": 0.24, "the_cell's_moment_μB": 2, "moment_on_the_guest_μB": 1.9, "highest_filled_orbital": {"eV": 2.21, "percent_on_the_guest": 91}, "lowest_empty_orbital": {"eV": 5.13, "percent_on_the_guest": 87}}, "0": {"nearest_atoms_Å": {"F": [2.18, 2.18, 2.18, 2.18, 2.18, 2.18, 2.65, 2.65]}, "guest_off_its_site_Å": 0.0, "largest_move_of_a_host_atom_Å": 0.29, "the_cell's_moment_μB": 3, "moment_on_the_guest_μB": 2.71, "highest_filled_orbital": {"eV": 5.19, "percent_on_the_guest": 94}, "lowest_empty_orbital": {"eV": 7.72, "percent_on_the_guest": 91}}, "-1": {"nearest_atoms_Å": {"F": [2.08, 2.08, 2.08, 2.08, 3.23, 3.23], "Ca": [3.21, 3.22]}, "guest_off_its_site_Å": 1.03, "largest_move_of_a_host_atom_Å": 0.17, "the_cell's_moment_μB": 4, "moment_on_the_guest_μB": 3.11, "highest_filled_orbital": {"eV": 6.15, "percent_on_the_guest": 94}, "lowest_empty_orbital": {"eV": 8.26, "percent_on_the_guest": 41}}, "-2": {"is_settled": false, "nearest_atoms_Å": {"F": [2.1, 2.1, 2.22, 3.14, 3.15, 3.15], "Ca": [3.1, 3.12]}, "guest_off_its_site_Å": 0.95, "largest_move_of_a_host_atom_Å": 1.72, "the_cell's_moment_μB": 5, "moment_on_the_guest_μB": 3.27, "highest_filled_orbital": {"eV": 6.19, "percent_on_the_guest": 90}, "lowest_empty_orbital": {"eV": 7.71, "percent_on_the_guest": 35}}, "-3": {"nearest_atoms_Å": {"F": [2.13, 2.14, 2.28, 3.16, 3.18, 3.24], "Ca": [3.05, 3.06]}, "guest_off_its_site_Å": 0.95, "largest_move_of_a_host_atom_Å": 2.17, "the_cell's_moment_μB": 4, "moment_on_the_guest_μB": 3.03, "highest_filled_orbital": {"eV": 6.89, "percent_on_the_guest": 36}, "lowest_empty_orbital": {"eV": 8.46, "percent_on_the_guest": 28}}}}, "HSE06": {"moments_and_shares": "Hirshfeld's and Voronoi's, in our DFT code", "nearest_atoms_of_the_replaced_atom_Å": {"F": [2.35, 2.35, 2.35, 2.35, 2.35, 2.35, 2.35, 2.35]}, "by_charge": {"+3": {"nearest_atoms_Å": {"F": [1.82, 1.82, 1.83, 1.83, 2.0, 2.0, 2.0, 2.0]}, "guest_off_its_site_Å": 0.01, "largest_move_of_a_host_atom_Å": 0.79, "the_cell's_moment_μB": 0, "highest_filled_orbital": {"eV": -0.23, "percent_on_the_guest": 0}, "lowest_empty_orbital": {"eV": 3.74, "percent_on_the_guest": 78}}, "+2": {"nearest_atoms_Å": {"F": [1.96, 1.96, 1.97, 1.97, 2.0, 2.0, 2.0, 2.0]}, "guest_off_its_site_Å": 0.01, "largest_move_of_a_host_atom_Å": 0.67, "the_cell's_moment_μB": 1, "moment_on_the_guest_μB": 0.97, "highest_filled_orbital": {"eV": 1.12, "percent_on_the_guest": 71}, "lowest_empty_orbital": {"eV": 5.1, "percent_on_the_guest": 77}}, "+1": {"no_atom_moved_in_this_functional": true, "nearest_atoms_Å": {"F": [2.12, 2.12, 2.12, 2.12, 2.13, 2.13, 2.13, 2.14]}, "guest_off_its_site_Å": 0.0, "largest_move_of_a_host_atom_Å": 0.24, "the_cell's_moment_μB": 2, "moment_on_the_guest_μB": 1.89, "highest_filled_orbital": {"eV": 1.58, "percent_on_the_guest": 83}, "lowest_empty_orbital": {"eV": 7.04, "percent_on_the_guest": 81}}, "0": {"nearest_atoms_Å": {"F": [2.18, 2.18, 2.19, 2.19, 2.19, 2.19, 2.63, 2.63]}, "guest_off_its_site_Å": 0.0, "largest_move_of_a_host_atom_Å": 0.28, "the_cell's_moment_μB": 3, "moment_on_the_guest_μB": 2.75, "highest_filled_orbital": {"eV": 5.05, "percent_on_the_guest": 88}, "lowest_empty_orbital": {"eV": 9.8, "percent_on_the_guest": 79}}, "-1": {"nearest_atoms_Å": {"F": [2.08, 2.08, 2.08, 2.08, 3.23, 3.23], "Ca": [3.23, 3.23]}, "guest_off_its_site_Å": 1.02, "largest_move_of_a_host_atom_Å": 0.18, "the_cell's_moment_μB": 4, "moment_on_the_guest_μB": 3.34, "highest_filled_orbital": {"eV": 6.6, "percent_on_the_guest": 69}, "lowest_empty_orbital": {"eV": 9.74, "percent_on_the_guest": 21}}}}, "DD-RSH-CAM": {"moments_and_shares": "Hirshfeld's and Voronoi's, in our DFT code", "nearest_atoms_of_the_replaced_atom_Å": {"F": [2.35, 2.35, 2.35, 2.35, 2.35, 2.35, 2.35, 2.35]}, "by_charge": {"+3": {"nearest_atoms_Å": {"F": [1.79, 1.79, 1.8, 1.8, 1.96, 1.96, 1.97, 1.97]}, "guest_off_its_site_Å": 0.01, "largest_move_of_a_host_atom_Å": 0.82, "the_cell's_moment_μB": 0, "highest_filled_orbital": {"eV": -0.21, "percent_on_the_guest": 0}, "lowest_empty_orbital": {"eV": 8.17, "percent_on_the_guest": 80}}, "+2": {"nearest_atoms_Å": {"F": [1.93, 1.93, 1.94, 1.94, 1.98, 1.98, 1.98, 1.98]}, "guest_off_its_site_Å": 0.01, "largest_move_of_a_host_atom_Å": 0.71, "the_cell's_moment_μB": 1, "moment_on_the_guest_μB": 0.97, "highest_filled_orbital": {"eV": 0.07, "percent_on_the_guest": 26}, "lowest_empty_orbital": {"eV": 9.76, "percent_on_the_guest": 78}}, "+1": {"nearest_atoms_Å": {"F": [2.09, 2.09, 2.09, 2.1, 2.11, 2.11, 2.11, 2.11]}, "guest_off_its_site_Å": 0.01, "largest_move_of_a_host_atom_Å": 0.26, "the_cell's_moment_μB": 2, "moment_on_the_guest_μB": 1.89, "highest_filled_orbital": {"eV": 0.53, "percent_on_the_guest": 75}, "lowest_empty_orbital": {"eV": 12.58, "percent_on_the_guest": 80}}, "0": {"nearest_atoms_Å": {"F": [2.18, 2.18, 2.19, 2.19, 2.19, 2.19, 2.63, 2.63]}, "guest_off_its_site_Å": 0.0, "largest_move_of_a_host_atom_Å": 0.27, "the_cell's_moment_μB": 3, "moment_on_the_guest_μB": 2.78, "highest_filled_orbital": {"eV": 4.8, "percent_on_the_guest": 88}, "lowest_empty_orbital": {"eV": 13.86, "percent_on_the_guest": 2}}, "-1": {"nearest_atoms_Å": {"F": [2.07, 2.06, 2.07, 2.07], "Ca": [3.22, 3.22, 3.23, 3.23]}, "guest_off_its_site_Å": 1.04, "largest_move_of_a_host_atom_Å": 0.24, "the_cell's_moment_μB": 4, "moment_on_the_guest_μB": 3.36, "highest_filled_orbital": {"eV": 8.37, "percent_on_the_guest": 66}, "lowest_empty_orbital": {"eV": 13.71, "percent_on_the_guest": 16}}, "-3": {"nearest_atoms_Å": {"F": [2.13, 2.15, 2.16, 3.25, 3.26], "Ca": [3.12, 3.12, 3.29]}, "guest_off_its_site_Å": 0.97, "largest_move_of_a_host_atom_Å": 2.19, "the_cell's_moment_μB": 4, "moment_on_the_guest_μB": 3.36, "highest_filled_orbital": {"eV": 9.52, "percent_on_the_guest": 51}, "lowest_empty_orbital": {"eV": 13.97, "percent_on_the_guest": 16}}, "-4": {"nearest_atoms_Å": {"F": [2.13, 2.14, 3.06, 3.09], "Ca": [3.23, 3.23, 3.26, 3.38]}, "guest_off_its_site_Å": 0.82, "largest_move_of_a_host_atom_Å": 1.89, "the_cell's_moment_μB": 5, "moment_on_the_guest_μB": 3.61, "highest_filled_orbital": {"eV": 9.36, "percent_on_the_guest": 36}, "lowest_empty_orbital": {"eV": 13.46, "percent_on_the_guest": 20}}}}}, "structure": {"host": {"relaxed_in": "r²SCAN", "relaxed_by": "our DFT code", "cell": {"a": 5.438}, "sites": [["Ca", "4a", 0, 0, 0], ["F", "8c", 0.25, 0.25, 0.25]], "starting_structure": "a measured one from the Crystallography Open Database"}, "defect_in_r²SCAN": {"supercell_vectors_Å": [[-2.719, 5.438, 8.157], [8.157, 5.438, 2.719], [-8.157, 5.438, -2.719]], "the_16_nearest_atoms_from_the_guest_by_charge_Å": {"+3": [["F", 1.21, 0.62, 1.25], ["F", -1.27, -0.61, 1.19], ["F", -1.19, 0.65, -1.26], ["F", 1.25, -0.65, -1.2], ["F", 0.83, -1.6, 0.88], ["F", -0.85, 1.61, 0.85], ["F", -0.87, -1.59, -0.88], ["F", 0.9, 1.58, -0.86], ["Ca", 2.74, -2.79, 0.01], ["Ca", -2.74, -2.79, 0.01], ["Ca", 0.0, 2.81, -2.73], ["Ca", -0.06, -2.8, -2.75], ["Ca", -0.01, 2.81, 2.75], ["Ca", -2.75, 2.81, 0.07], ["Ca", 2.76, 2.81, -0.05], ["Ca", 0.06, -2.81, 2.77]], "+2": [["F", -1.33, -0.77, 1.24], ["F", -1.27, 0.77, -1.3], ["F", 1.33, -0.81, -1.22], ["F", 1.28, 0.8, 1.29], ["F", -0.92, 1.54, 0.9], ["F", -0.89, -1.54, -0.93], ["F", 0.94, 1.52, -0.94], ["F", 0.89, -1.52, 0.97], ["Ca", 2.69, -2.73, -0.02], ["Ca", -0.02, 2.74, -2.71], ["Ca", -2.71, -2.74, 0.02], ["Ca", 0.01, 2.74, 2.71], ["Ca", 2.73, 2.74, -0.02], ["Ca", -2.75, 2.75, 0.03], ["Ca", -0.04, -2.77, -2.74], ["Ca", 0.02, -2.77, 2.75]], "+1": [["F", 1.22, -1.23, -1.22], ["F", -1.23, 1.22, -1.22], ["F", 1.23, 1.22, 1.22], ["F", -1.22, -1.22, 1.22], ["F", 1.23, 1.24, -1.23], ["F", -1.23, 1.24, 1.23], ["F", 1.23, -1.24, 1.23], ["F", -1.23, -1.24, -1.23], ["Ca", -0.01, -2.72, -2.71], ["Ca", -0.01, 2.72, -2.71], ["Ca", 0.01, -2.72, 2.72], ["Ca", -2.72, 0.0, -2.72], ["Ca", -2.72, 2.72, 0.01], ["Ca", 2.72, 0.0, -2.72], ["Ca", 2.72, 2.72, -0.01], ["Ca", 0.01, 2.72, 2.72]], "0": [["F", -1.3, 1.16, -1.3], ["F", 1.3, -1.16, 1.3], ["F", -1.3, -1.3, 1.18], ["F", 1.18, -1.3, -1.3], ["F", 1.3, 1.3, -1.18], ["F", -1.17, 1.3, 1.3], ["F", -1.52, -1.54, -1.53], ["F", 1.52, 1.54, 1.53], ["Ca", 0.0, -2.67, 2.69], ["Ca", 0.0, 2.68, -2.69], ["Ca", 2.69, -2.68, 0.0], ["Ca", -2.69, 2.68, 0.0], ["Ca", 2.68, 0.01, -2.68], ["Ca", -2.68, -0.01, 2.69], ["Ca", -2.72, -2.73, -0.02], ["Ca", 2.72, 2.74, 0.02]], "-1": [["F", 1.45, -1.45, -0.33], ["F", -1.45, 1.45, -0.32], ["F", -1.45, -1.45, -0.32], ["F", 1.45, 1.45, -0.33], ["Ca", -2.73, 0.0, -1.69], ["Ca", 2.73, 0.0, -1.72], ["F", -1.47, -1.45, 2.48], ["F", -1.47, 1.46, 2.48], ["Ca", 0.01, 2.74, -1.71], ["Ca", 0.01, -2.74, -1.71], ["F", 1.47, 1.45, 2.49], ["F", 1.47, -1.45, 2.49], ["F", -1.39, -1.38, -3.06], ["F", -1.39, 1.38, -3.06], ["F", 1.37, 1.39, -3.07], ["F", 1.37, -1.39, -3.07]], "-2, not settled": [["F", 1.27, 1.61, -0.44], ["F", -1.65, -1.24, -0.43], ["F", -1.53, 1.54, -0.46], ["Ca", -0.04, -2.52, -1.8], ["Ca", 2.53, 0.06, -1.82], ["F", 1.37, -1.35, 2.48], ["F", 1.3, 1.6, 2.37], ["F", -1.61, -1.29, 2.38], ["F", -1.61, 1.6, 2.33], ["Ca", -2.88, 0.17, -1.8], ["F", 2.2, -2.17, -1.43], ["Ca", -0.13, 2.88, -1.83], ["Ca", 2.5, -2.47, 0.83], ["F", -1.56, -1.19, -3.17], ["F", 1.2, 1.54, -3.19], ["F", 1.15, -1.17, -3.4]], "-3": [["F", 0.44, 1.67, -1.24], ["F", 0.43, -1.24, 1.69], ["F", 0.44, 1.59, 1.57], ["Ca", 1.81, -2.46, -0.02], ["Ca", 1.77, 0.0, -2.5], ["F", -2.37, 1.62, -1.31], ["F", -2.39, -1.28, 1.65], ["F", -2.54, -1.4, -1.42], ["F", -2.36, 1.62, 1.6], ["Ca", 1.82, 0.16, 2.81], ["Ca", 1.8, 2.88, 0.16], ["Ca", -0.74, -2.43, -2.43], ["F", 3.19, 1.57, -1.2], ["F", 3.23, -1.19, 1.52], ["F", 3.42, -1.11, -1.18], ["F", 1.72, -2.41, -2.44]]}}}, "notes": {"on all the methods": ["Charges from +3 to −5 were calculated, in a supercell of 60 atoms whose images lie 10.2 Å apart. There, at one mean-value k-point, away from Γ, VASP relaxed 146 defect structures with PBEsol, and then, with r²SCAN, the best at each charge that the defect held. A relaxation stops, often at its first step in the second functional, once it is predicted to gain under 4 meV more in the first or 8 meV in the second (16 after its first step), and that gain is counted. One that runs out of steps may have up to 50 meV left. The size correction (after Kumagai and Oba) uses a static permittivity of 7.2. Of the structures in PBEsol, 72 began from random distortions, at charges of +3, +2, +1, 0, −1, −2, −3 and −4, and one of these came to no usable end. Where PBEsol left other forms near the best there, the lowest few were relaxed in r²SCAN too. Last, 20 in PBEsol began from the best structure of a nearby charge. That stage found no clearly lower state that is counted. Since the first supercell's size can decide between close structures, four more of them, at charges of +3, +2 and −3, were relaxed in r²SCAN in a larger one too. No clearly lower state came of that. After all that, one more structure was supplied, since other runs of ours suggested a lower state or a further stable charge. At −5 there was one from an earlier pass of this study, which only a hybrid had reached. That one was relaxed in r²SCAN in the first supercell and, if it was sound there, in the larger one, which decides. At −5 it gave no clearly lower state that is counted in r²SCAN.", "Only the nearest neighbours are listed, so longer bonds may be left out.", "Every value leaves out spin–orbit coupling, which in r²SCAN hardly changes the host's gap.", "The host was relaxed with its symmetry kept. On a coarser k-mesh that both codes took, VASP's gap with the supercell's PAW files differs from our DFT code's in HSE06 by −0.006 eV (−0.1%), and in DD-RSH-CAM by −0.030 eV (−0.2%).", "DD-RSH-CAM's share of exact exchange comes from the electronic permittivity in r²SCAN, and wasn't made self-consistent. Fitted to the screening in the random-phase approximation on r²SCAN's bands, its inverse range is 1.51 Å⁻¹.", "The search can still miss a lower structure. In 91 settled defects of a random sample, twelve further random starting structures at each charge that they held lowered the least energy at some Fermi level by over 0.1 eV in 11, in r²SCAN's first supercell. The median of those falls was 0.4 eV (17% of the gap), and the largest 1.9 eV. Counting unstable charges too, 27 of 424 states fell by over 0.1 eV. This record's values include no such further random structures.", "To scale any error here, 0.1 eV is 1.1% of this crystal's gap in HSE06. The tests and other runs of ours that the methods' notes cite mostly used earlier builds of the programs."], "on r²SCAN": ["Aligned by the mean electrostatic potential, HSE06's valence-band top lies 1.04 eV below r²SCAN's, and its conduction-band bottom 0.37 eV above r²SCAN's, whose gap is 8.04 eV with the supercell's settings. Unless it is said below, a deep level stays put while those edges move, so its depth changes by that edge's shift.", "With r²SCAN, VASP also relaxed the states that are stable or nearly so in a larger supercell, of 117 atoms whose images lie 12.8 Å apart, and corrected them likewise. That changed their energies by +0.37 eV at +3, +0.21 eV at +2, +0.02 eV at +1, 0.00 eV at 0, 0.00 eV at −1, +0.06 eV at −2 and +0.14 eV at −3. The results include those changes, while the structures and the relaxation that follows a capture are the first cell's. Any other charge takes the change of the nearest one that was repeated. Counting from the valence-band top, the first cell alone gave (+3/+2) at 1.59 eV; (+2/+1) at 2.42 eV; (+1/0) at 5.65 eV; (0/−1) at 8.63 eV; (−1/−2) at 9.30 eV; (−2/−3) at 9.35 eV. A still larger cell might move (+3/+2) and (+2/+1) by up to as much again, either way.", "At a charge of +3, it has 8 F at 1.84 to 2.01 Å, where Ca had 8 F at 2.35 Å, and 8 F atoms have moved 0.7 to 0.8 Å off their sites. At a charge of +2, with one unpaired electron and 94% of the atoms' spin on one V, it has 8 F at 1.97 to 2.01 Å, where Ca had 8 F at 2.35 Å. At a charge of +1, with two unpaired electrons and 99% of the atoms' spin on one V, it has 8 F at 2.13 Å, where Ca had 8 F at 2.35 Å. At a charge of 0, with three unpaired electrons and 99% of the atoms' spin on one V, it has 8 F at 2.18 to 2.65 Å, where Ca had 8 F at 2.35 Å. At a charge of −1, with four unpaired electrons and 95% of the atoms' spin on one V, it has 4 F at 2.08 Å, where Ca had 8 F at 2.35 Å (of which 4 F are now 3.23 Å away), and lies 1.0 Å off the site.", "At a charge of 0 the defect can capture a hole from the valence-band top, which frees 5.63 eV. The atoms then move, by 3.9 amu^½ Å in mass-weighted distance, and give 2.07 eV to phonons, so the emission peaks at 3.56 eV. Of that relaxation, 0.70 eV is the correction for the cell's size, mostly for the ions' polarisation beyond it. The motion and its forces are only those within the cell. By the forces that set off that motion, the phonons' mean energy is 42 meV, and so the Huang–Rhys factor is 49. That makes the band 0.70 eV wide at half its height in the cold, and 0.85 eV at 300 K. The two states' parabolas cross 1.5 eV up, which is the classical barrier to capture without light. Any error in HSE06's gap passes into these energies. Stiff modes rule the phonons' mean energy, so the Huang–Rhys factor is a lower bound. This isn't the light of a transition within V's own d or f shells, which wasn't calculated. The hole is taken from its band's edge, though by this method it first traps itself in this crystal, by 1.76 eV, which would lower the zero-phonon line by as much. In our tests of an earlier version of this method in GaN, emission peaks were 0.15 to 0.9 eV too low, or 4 to 26% of its gap.", "At a charge of +3 at least one starting structure didn't settle, or moved atoms too far out for this cell, and is left out. Where V has a partly filled d or f shell, its levels are less sure, since r²SCAN misplaces such a shell. The spin isn't settled, since in the first supercell, with three unpaired electrons the charge of −2 lies only about 0.12 eV higher than with five. That near the conduction-band bottom, and at so high a charge, (−1/−2) and (−2/−3) may not lie in the gap at all, given the error of the correction for the cell's size.", "With the Fermi level at the valence-band top, the formation energy is 48.88 eV at a charge of −5. By these runs that charge is never stable, and in a larger cell the defect may not keep it.", "F₂ is taken as no richer than at 1000 K and 1 bar, and all else is at 0 K. With the Fermi level less than 4.85 eV above the valence-band top, or less than 0.06 eV below the conduction-band bottom, its energy is below zero, so it would form until it had pushed the Fermi level back.", "At a charge of −4, where it isn't stable, the last carriers may be the band's own, which only so small a cell holds near the defect. The size correction reaches 3.9 eV in the first supercell, so the energy at a charge of +3, −3 and −4 is less sure. The level (−1/−2) lies inside r²SCAN's own conduction band, and would leave the gap if it moved with that edge to HSE06's. The level (−2/−3) lies inside r²SCAN's own conduction band, and would leave the gap if it moved with that edge to HSE06's. By this method, the last hole at a charge of +3 is bound hardly more deeply, if at all, than one that traps itself in the perfect crystal, which gains 1.76 eV with its self-interaction avoided. So it may belong or pass to the host, and that charge may not be stable. The charge −2 is stable by only 0.04 eV, which is within this method's error, so it may not be stable at all. Its structure at a charge of −2 and −3 isn't described here, and may differ by bonds that are broken or made. HSE06 often makes so wide a gap too narrow, by a few tenths of an eV or, in the widest, by over 2 eV, so levels may lie further from one edge or both than is given, and one just inside the true gap may be missed. The edges' error also passes into the formation energies of charged states, and of those with a shallow or localised carrier.", "The chemical potentials rest on energies at 0 K in r²SCAN, by our DFT code, of the elements, the host and any competing phases, each relaxed within its symmetry and searched for lower magnetic states in small cells. Those phases were picked from lists of known and predicted crystals by earlier calculations and learned potentials' estimates, so one may have been missed. Unmeasured cells that seem to be only the host with a little of the guest weren't counted.", "The formation energy depends only on the difference between the two chemical potentials, and other pairs may give the same."], "on HSE06": ["Our DFT code then relaxed the perfect cell and twelve of the defect's structures in HSE06, on the same lattice. The perfect cell's atoms hardly moved. The valence-band top is the perfect cell's highest level, moved by HSE06's step from its k-point to the true top, and the gap of 9.4 eV is HSE06's by our DFT code.", "At each structure's end our DFT code searched for a lower electronic state, with the net spin free. The atoms were held in that search, so it can miss a state that is lower only once they have moved. For the states that count it found none more than 0.03 eV lower.", "At a charge of −5 the defect was also relaxed from the structure and spin that it has in DD-RSH-CAM, which gave a lower state than it had until then. Last, this hybrid relaxed the defect straight from each supplied structure. At −5 that gave no clearly lower state that is counted.", "With r²SCAN, VASP also relaxed the states that are stable or nearly so in a larger supercell, of 117 atoms whose images lie 12.8 Å apart, and corrected them likewise. That changed their energies by +0.37 eV at +3, +0.21 eV at +2, +0.02 eV at +1, 0.00 eV at 0, 0.00 eV at −1, +0.06 eV at −2 and +0.14 eV at −3. HSE06 wasn't run in that cell, and its energies at those charges are given the same changes. A still larger cell might move a level by up to as much again, either way. Any other charge takes the change of the nearest one that was repeated.", "As the Fermi level rises through the gap, the defect's charge goes from +3 to +2, then +1, then 0, then −1. (+3/+2) lies 1.17 eV above the valence-band top and 8.27 eV below the conduction-band bottom. (+2/+1) lies 2.18 eV above the valence-band top and 7.26 eV below the conduction-band bottom. (+1/0) lies 5.52 eV above the valence-band top and 3.92 eV below the conduction-band bottom. (0/−1) lies 8.71 eV above the valence-band top and 0.74 eV below the conduction-band bottom.", "Counting from the valence-band top, the study from r²SCAN's energies, in the same gap, has (+3/+2) at 1.42 eV; (+2/+1) at 2.23 eV; (+1/0) at 5.63 eV; (0/−1) at 8.64 eV; (−1/−2) at 9.36 eV; (−2/−3) at 9.43 eV.", "At a charge of +3, it has 8 F at 1.82 to 2.00 Å, where Ca had 8 F at 2.35 Å, and 8 F atoms have moved 0.7 to 0.8 Å off their sites. At a charge of +2, with one unpaired electron and 93% of the atoms' spin on one V, it has 8 F at 1.96 to 2.00 Å, where Ca had 8 F at 2.35 Å. At a charge of +1, with two unpaired electrons and 95% of the atoms' spin on one V, it has 8 F at 2.13 Å, where Ca had 8 F at 2.35 Å. At a charge of 0, with three unpaired electrons and 92% of the atoms' spin on one V, it has 8 F at 2.18 to 2.63 Å, where Ca had 8 F at 2.35 Å. At a charge of −1, with four unpaired electrons and 84% of the atoms' spin on one V, it has 4 F at 2.08 Å, where Ca had 8 F at 2.35 Å (of which 4 F are now 3.23 Å away), and lies 1.0 Å off the site.", "The defect's own relaxation in HSE06 gained 0.06 eV at +3, 0.02 eV at +2, 0.00 eV at +1, 0.01 eV at 0, 0.01 eV at −1, 0.02 eV at −2, 0.02 eV at −3, 0.02 eV at −4 and 0.03 eV at −5.", "At a charge of 0 the defect can capture a hole from the valence-band top, which frees 5.52 eV. The atoms then move, by 3.8 amu^½ Å in mass-weighted distance, and give 2.11 eV to phonons, so the emission peaks at 3.41 eV. Of that relaxation, 0.72 eV is the correction for the cell's size, mostly for the ions' polarisation beyond it. The motion and its forces are only those within the cell. By the forces that set off that motion, the phonons' mean energy is 45 meV, and so the Huang–Rhys factor is 47. That makes the band 0.72 eV wide at half its height in the cold, and 0.87 eV at 300 K. The two states' parabolas cross 1.4 eV up, which is the classical barrier to capture without light. Any error in HSE06's gap passes into these energies. Stiff modes rule the phonons' mean energy, so the Huang–Rhys factor is a lower bound. This isn't the light of a transition within V's own d or f shells, which wasn't calculated. This hybrid's light, as it's calculated here, wasn't checked against measurement.", "At a charge of +3 at least one starting structure didn't settle, or moved atoms too far out for this cell, and is left out. Where V has a partly filled d or f shell, its levels are less sure, since its starting structures and spins come mostly from semilocal functionals, and a hybrid too can misplace such a shell.", "In the study in r²SCAN, the last hole at a charge of +3 is bound hardly more deeply, if at all, than one that traps itself in the perfect crystal, which gains 1.76 eV with its self-interaction avoided. So it may belong or pass to the host, and that charge may not be stable. HSE06 often makes so wide a gap too narrow, by a few tenths of an eV or, in the widest, by over 2 eV, so levels may lie further from one edge or both than is given, and one just inside the true gap may be missed."], "on DD-RSH-CAM": ["Our DFT code then relaxed the perfect cell and eleven of the defect's structures in DD-RSH-CAM, on the same lattice. The perfect cell's atoms hardly moved. The valence-band top is the perfect cell's highest level, moved by DD-RSH-CAM's step from its k-point to the true top, and the gap of 13.3 eV is DD-RSH-CAM's by our DFT code. DD-RSH-CAM's share of exact exchange falls from 100% at short range to 46% at long range, which is the inverse of the crystal's electronic permittivity, and is half way between at 0.3 Å.", "At each structure's end our DFT code searched for a lower electronic state, with the net spin free. The atoms were held in that search, so it can miss a state that is lower only once they have moved. For the states that count it found none more than 0.03 eV lower.", "Last, this hybrid relaxed the defect straight from each supplied structure. At −5 that gave no clearly lower state that is counted.", "With r²SCAN, VASP also relaxed the states that are stable or nearly so in a larger supercell, of 117 atoms whose images lie 12.8 Å apart, and corrected them likewise. That changed their energies by +0.37 eV at +3, +0.21 eV at +2, +0.02 eV at +1, 0.00 eV at 0, 0.00 eV at −1, +0.06 eV at −2 and +0.14 eV at −3. DD-RSH-CAM wasn't run in that cell, and its energies at those charges are given the same changes. A still larger cell might move a level by up to as much again, either way. Any other charge takes the change of the nearest one that was repeated. But the hybrid's state takes +0.68 eV at −5 instead, which is r²SCAN's change for another of its structures or spins.", "As the Fermi level rises through the gap, the defect's charge goes from +3 to +2, then +1, then 0, then −1, then −3, then −4. (+3/+2) lies 2.53 eV above the valence-band top and 10.82 eV below the conduction-band bottom. (+2/+1) lies 4.02 eV above the valence-band top and 9.32 eV below the conduction-band bottom. (+1/0) lies 8.09 eV above the valence-band top and 5.26 eV below the conduction-band bottom. (0/−1) lies 11.91 eV above the valence-band top and 1.44 eV below the conduction-band bottom. (−1/−3) lies 12.56 eV above the valence-band top and 0.78 eV below the conduction-band bottom. It takes more than one electron at once (negative U), and there the charge −2 lies 0.14 eV higher. (−3/−4) lies 12.94 eV above the valence-band top and 0.40 eV below the conduction-band bottom.", "Counting from the valence-band top, the study from r²SCAN's energies, in HSE06's gap of 9.4 eV, has (+3/+2) at 1.42 eV; (+2/+1) at 2.23 eV; (+1/0) at 5.63 eV; (0/−1) at 8.64 eV; (−1/−2) at 9.36 eV; (−2/−3) at 9.43 eV. That puts (+3/+2) 8.02 eV, (+2/+1) 7.21 eV, (+1/0) 3.81 eV, (0/−1) 0.81 eV, (−1/−2) 0.08 eV and (−2/−3) 0.01 eV below HSE06's conduction-band bottom.", "At a charge of +3, it has 8 F at 1.79 to 1.97 Å, where Ca had 8 F at 2.35 Å, and 8 F atoms have moved 0.7 to 0.8 Å off their sites. At a charge of +2, with one unpaired electron and 93% of the atoms' spin on one V, it has 8 F at 1.93 to 1.98 Å, where Ca had 8 F at 2.35 Å, and 8 F atoms have moved 0.6 to 0.7 Å off their sites. At a charge of +1, with two unpaired electrons and 94% of the atoms' spin on one V, it has 8 F at 2.10 Å, where Ca had 8 F at 2.35 Å. At a charge of 0, with three unpaired electrons and 93% of the atoms' spin on one V, it has 8 F at 2.18 to 2.63 Å, where Ca had 8 F at 2.35 Å. At a charge of −1, with four unpaired electrons and 84% of the atoms' spin on one V, it has 4 F at 2.07 Å, where Ca had 8 F at 2.35 Å (of which 4 F are now 3.30 Å away), and lies 1.0 Å off the site.", "The defect's own relaxation in DD-RSH-CAM gained 0.31 eV at +3, 0.14 eV at +2, 0.02 eV at +1, 0.01 eV at 0, 0.03 eV at −1, 0.08 eV at −2, 0.11 eV at −3, 0.11 eV at −4 and 0.55 eV at −5.", "At a charge of 0 the defect can capture a hole from the valence-band top, which frees 8.09 eV. The atoms then move, by 3.9 amu^½ Å in mass-weighted distance, and give 2.37 eV to phonons, so the emission peaks at 5.71 eV. Of that relaxation, 0.77 eV is the correction for the cell's size, mostly for the ions' polarisation beyond it. The motion and its forces are only those within the cell. By the forces that set off that motion, the phonons' mean energy is 47 meV, and so the Huang–Rhys factor is 51. That makes the band 0.78 eV wide at half its height in the cold, and 0.93 eV at 300 K. The two states' parabolas cross 3.4 eV up, which is the classical barrier to capture without light. Any error in DD-RSH-CAM's gap passes into these energies. Stiff modes rule the phonons' mean energy, so the Huang–Rhys factor is a lower bound. This isn't the light of a transition within V's own d or f shells, which wasn't calculated. This hybrid's light, as it's calculated here, wasn't checked against measurement.", "At a charge of +3 at least one starting structure didn't settle, or moved atoms too far out for this cell, and is left out. Where V has a partly filled d or f shell, its levels are less sure, since its starting structures and spins come mostly from semilocal functionals, and a hybrid too can misplace such a shell.", "In the study in r²SCAN, the last hole at a charge of +3 is bound hardly more deeply, if at all, than one that traps itself in the perfect crystal, which gains 1.76 eV with its self-interaction avoided. So it may belong or pass to the host, and that charge may not be stable. In our tests on seven alkali halides, DD-RSH-CAM's gap was within 0.45 eV of the measured one in five, and 0.8 and 1.3 eV too wide in the two fluorides. So this gap may be too wide, and levels may lie nearer one edge or both than is given."]}, "run_times": ["HSE06 single point, with a search for lower states, in our DFT code, 2 runs (60 atoms): 194 to 475 s each on 8 vCPUs (AMD EPYC, Intel Xeon).", "HSE06 relaxation, with a search for lower states, in our DFT code, 13 runs (60 atoms): 82 to 2,672 s each on 8 vCPUs (AMD EPYC, Intel Xeon).", "HSE06 band edges of the host in our DFT code (3 atoms): 7 s on 16 vCPUs (AMD EPYC).", "DD-RSH-CAM single point, with a search for lower states, in our DFT code, 2 runs (60 atoms): 270 to 745 s each on 8 vCPUs (AMD EPYC, Intel Xeon).", "DD-RSH-CAM relaxation, with a search for lower states, in our DFT code, 13 runs (60 atoms): 139 to 13,467 s each on 8 vCPUs (AMD EPYC, Intel Xeon).", "DD-RSH-CAM band edges of the host in our DFT code (3 atoms): 8 s on 16 vCPUs (AMD EPYC).", "HSE06 single point of a reference in our DFT code, 2 runs (1 atoms): 13 to 21 s each on 8 vCPUs (AMD EPYC).", "r²SCAN single point, with a search for lower states, in our DFT code, 8 runs (60 atoms): 30 to 214 s each on 8 vCPUs (AMD EPYC, Intel Xeon).", "r²SCAN single point of a reference in our DFT code, 2 runs (1 atoms): 3 to 6 s each on 8 vCPUs (AMD EPYC, Intel Xeon).", "G₀W₀ of the host in our DFT code (3 atoms): 6 s on 16 vCPUs (AMD EPYC).", "G₀W₀ of a doped supercell in our DFT code (60 atoms): 49 s on 16 vCPUs (AMD EPYC)."]}